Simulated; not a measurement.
{"material": "amorphous Ca₀.₆Y₀.₄O₁.₂ on GaN", "family": "amorphous insulators on GaN and silicon carbide", "design": {"channel": "GaN", "host": "Ca", "guest": "Y", "share": 0.4, "nitrogen": 0}, "what": "one periodic stack of partly crystallised Ca₀.₆Y₀.₄O₁.₂ and GaN(0001), with two interfaces", "formula": "Ca30Ga120Y20H18N120O69", "method": "Quenched from the melt with the learned potential PET-MAD, and partly relaxed in r²SCAN with the channel's inner planes held. The barriers use this stack's line-up, HSE06 edges for the channel, and dielectric-dependent PBE0 edges for the vibrating glass. The channel is two mirrored halves, whose backs are capped with hydrogen and face each other across a gap.", "check_against_measurements": {"summary": "Barriers for holes were compared with 18 photoemission values from three groups, mostly of simple oxides on GaN. A change of insulator within one group's values was 0.63 eV off, against 1.03 eV for predicting no change, but among the metal oxides alone it was hardly better than predicting no change. Barriers for electrons failed the same check (1.6 eV off, no better than no change), and oxynitrides, the interface's own dipole and the other properties are unchecked.", "properties": {"barrier for holes": {"bar": "missed, with an error in a change of 0.63 eV, where 0.5 was allowed and predicting no change gives 1.03", "least_change_taken_as_resolved": "0.65 eV"}}, "failed": {"barrier for electrons": "an error in a change of 1.63 eV, against a bar of 0.50 and 1.60 for predicting no change"}}, "known_limit": "Against 12 measured cases on GaN and SiC, ten of this method's conduction edges were within about 0.8 eV, as often high as low. MgO's was about 3 eV too low, and that of an oxide of Al and Ti 1.5 eV too high. So a change in the barrier for electrons between insulators was no better than predicting none.", "caveats": ["By our own rule, a cell is partly crystallised if its cations' strongest Bragg peak is over half a perfect crystal's. Glassy ones have 0.15 to 0.4 of it, and some lie between.", "The hybrid's gaps of these glasses can miss those of real films by about 2 eV either way. Silica's is 9.9 eV against a measured 8.9 (Afanas'ev and Stesmans, 2000), and MgO's barriers on GaN are 2.3 eV for holes and 0.1 for electrons, against a measured 1.2 and 2.8 (Supardan and colleagues, 2019)."], "caution": "Some of these results are doubtful; see the notes after them.", "quench_ps": 13.8, "partly_crystallised": true, "strongest_bragg_peak_of_the_cations": 0.538, "barriers_ev": {"electrons": 1.1, "holes": 0.936}, "r2scan_gap_at_one_k_point_ev": 2.333, "largest_force_left_ev_angstrom": 0.029, "structure_from_learned_potential": {"lattice_angstrom": [[9.567, 5.524, 0.0], [-9.567, 5.524, 0.0], [0.0, 0.0, 48.633]], "sites_fractional": [["Ga", 0.9998, 0.4931, 0.5786], ["Ga", 0.1673, 0.8473, 0.5772], ["Ga", 0.9903, 0.9955, 0.5774], ["Ga", 0.1751, 0.3299, 0.5784], ["Ga", 0.325, 0.6696, 0.5804], ["Ga", 0.3382, 0.1638, 0.5776], ["Ga", 0.5021, 0.5034, 0.5683], ["Ga", 0.6582, 0.8185, 0.579], ["Ga", 0.5133, 0.9985, 0.579], ["Ga", 0.6651, 0.3374, 0.5777], ["Ga", 0.8424, 0.6631, 0.5779], ["Ga", 0.8341, 0.1663, 0.5687], ["N", 0.1603, 0.6691, 0.5654], ["N", 0.3471, 0.0027, 0.5641], ["N", 0.1659, 0.16, 0.5647], ["N", 0.3328, 0.5047, 0.5644], ["N", 0.4964, 0.8258, 0.5647], ["N", 0.499, 0.3337, 0.5625], ["N", 0.6752, 0.6642, 0.5626], ["N", 0.8218, 0.9917, 0.5634], ["N", 0.6686, 0.1717, 0.5635], ["N", 0.8357, 0.4949, 0.5637], ["N", 0.996, 0.8348, 0.563], ["N", 0.0081, 0.3301, 0.5634], ["Ga", 0.1658, 0.6675, 0.5247], ["Ga", 0.3353, 1.0, 0.5241], ["Ga", 0.1666, 0.1654, 0.5243], ["Ga", 0.331, 0.5013, 0.5232], ["Ga", 0.4991, 0.8321, 0.5245], ["Ga", 0.4998, 0.3313, 0.5224], ["Ga", 0.6705, 0.6688, 0.5226], ["Ga", 0.8321, 0.9967, 0.5229], ["Ga", 0.6641, 0.1669, 0.5229], ["Ga", 0.8339, 0.4996, 0.524], ["Ga", 0.9996, 0.8333, 0.5235], ["Ga", 0.003, 0.3354, 0.5228], ["N", 0.0, 0.5, 0.5104], ["N", 0.1667, 0.8333, 0.5104], ["N", 0.0, 0.0, 0.5104], ["N", 0.1667, 0.3333, 0.5104], ["N", 0.3333, 0.6667, 0.5104], ["N", 0.3333, 0.1667, 0.5104], ["N", 0.5, 0.5, 0.5104], ["N", 0.6667, 0.8333, 0.5104], ["N", 0.5, 0.0, 0.5104], ["N", 0.6667, 0.3333, 0.5104], ["N", 0.8333, 0.6667, 0.5104], ["N", 0.8333, 0.1667, 0.5104], ["Ga", 0.0, 0.5, 0.4701], ["Ga", 0.1667, 0.8333, 0.4701], ["Ga", 0.0, 0.0, 0.4701], ["Ga", 0.1667, 0.3333, 0.4701], ["Ga", 0.3333, 0.6667, 0.4701], ["Ga", 0.3333, 0.1667, 0.4701], ["Ga", 0.5, 0.5, 0.4701], ["Ga", 0.6667, 0.8333, 0.4701], ["Ga", 0.5, 0.0, 0.4701], ["Ga", 0.6667, 0.3333, 0.4701], ["Ga", 0.8333, 0.6667, 0.4701], ["Ga", 0.8333, 0.1667, 0.4701], ["N", 0.1667, 0.6667, 0.457], ["N", 0.3333, 1.0, 0.457], ["N", 0.1667, 0.1667, 0.457], ["N", 0.3333, 0.5, 0.457], ["N", 0.5, 0.8333, 0.457], ["N", 0.5, 0.3333, 0.457], ["N", 0.6667, 0.6667, 0.457], ["N", 0.8333, 1.0, 0.457], ["N", 0.6667, 0.1667, 0.457], ["N", 0.8333, 0.5, 0.457], ["N", 0.0, 0.8333, 0.457], ["N", 1.0, 0.3333, 0.457], ["Ga", 0.1667, 0.6667, 0.4167], ["Ga", 0.3333, 1.0, 0.4167], ["Ga", 0.1667, 0.1667, 0.4167], ["Ga", 0.3333, 0.5, 0.4167], ["Ga", 0.5, 0.8333, 0.4167], ["Ga", 0.5, 0.3333, 0.4167], ["Ga", 0.6667, 0.6667, 0.4167], ["Ga", 0.8333, 1.0, 0.4167], ["Ga", 0.6667, 0.1667, 0.4167], ["Ga", 0.8333, 0.5, 0.4167], ["Ga", 0.0, 0.8333, 0.4167], ["Ga", 1.0, 0.3333, 0.4167], ["N", 0.0, 0.5, 0.4036], ["N", 0.1667, 0.8333, 0.4036], ["N", 0.0, 0.0, 0.4036], ["N", 0.1667, 0.3333, 0.4036], ["N", 0.3333, 0.6667, 0.4036], ["N", 0.3333, 0.1667, 0.4036], ["N", 0.5, 0.5, 0.4036], ["N", 0.6667, 0.8333, 0.4036], ["N", 0.5, 0.0, 0.4036], ["N", 0.6667, 0.3333, 0.4036], ["N", 0.8333, 0.6667, 0.4036], ["N", 0.8333, 0.1667, 0.4036], ["Ga", 0.0, 0.5, 0.3633], ["Ga", 0.1667, 0.8333, 0.3633], ["Ga", 0.0, 0.0, 0.3633], ["Ga", 0.1667, 0.3333, 0.3633], ["Ga", 0.3333, 0.6667, 0.3633], ["Ga", 0.3333, 0.1667, 0.3633], ["Ga", 0.5, 0.5, 0.3633], ["Ga", 0.6667, 0.8333, 0.3633], ["Ga", 0.5, 0.0, 0.3633], ["Ga", 0.6667, 0.3333, 0.3633], ["Ga", 0.8333, 0.6667, 0.3633], ["Ga", 0.8333, 0.1667, 0.3633], ["N", 0.1667, 0.6667, 0.3502], ["N", 0.3333, 1.0, 0.3502], ["N", 0.1667, 0.1667, 0.3502], ["N", 0.3333, 0.5, 0.3502], ["N", 0.5, 0.8333, 0.3502], ["N", 0.5, 0.3333, 0.3502], ["N", 0.6667, 0.6667, 0.3502], ["N", 0.8333, 1.0, 0.3502], ["N", 0.6667, 0.1667, 0.3502], ["N", 0.8333, 0.5, 0.3502], ["N", 0.0, 0.8333, 0.3502], ["N", 1.0, 0.3333, 0.3502], ["H", 0.3333, 1.0, 0.3292], ["H", 0.1667, 0.1667, 0.3292], ["H", 0.3333, 0.5, 0.3292], ["H", 0.5, 0.8333, 0.3292], ["H", 0.6667, 0.6667, 0.3292], ["H", 0.6667, 0.1667, 0.3292], ["H", 0.8333, 0.5, 0.3292], ["H", 0.0, 0.8333, 0.3292], ["H", 1.0, 0.3333, 0.3292], ["Ga", 0.0045, 0.5005, 0.9991], ["Ga", 0.1708, 0.8499, 0.9985], ["Ga", 0.0018, 0.0201, 0.0023], ["Ga", 0.1515, 0.3103, 0.0011], ["Ga", 0.3291, 0.6632, 0.0084], ["Ga", 0.3366, 0.1762, 0.0002], ["Ga", 0.499, 0.5077, 0.9974], ["Ga", 0.6772, 0.8354, 0.9995], ["Ga", 0.503, 0.9908, 0.0001], ["Ga", 0.6506, 0.32, 0.9999], ["Ga", 0.8351, 0.659, 0.998], ["Ga", 0.833, 0.1739, 0.9986], ["N", 0.1664, 0.6764, 0.0127], ["N", 0.3415, 0.0067, 0.0124], ["N", 0.1732, 0.1647, 0.0171], ["N", 0.3219, 0.49, 0.012], ["N", 0.5033, 0.8251, 0.014], ["N", 0.4991, 0.3435, 0.0134], ["N", 0.6709, 0.666, 0.0123], ["N", 0.8319, 0.0078, 0.0141], ["N", 0.6625, 0.1607, 0.0137], ["N", 0.8307, 0.4903, 0.0121], ["N", 0.9971, 0.8395, 0.011], ["N", 0.0, 0.3347, 0.0137], ["Ga", 0.1639, 0.6678, 0.054], ["Ga", 0.3347, 0.0014, 0.0528], ["Ga", 0.1679, 0.1662, 0.0555], ["Ga", 0.3325, 0.4958, 0.0537], ["Ga", 0.5029, 0.8349, 0.0544], ["Ga", 0.5001, 0.3348, 0.0532], ["Ga", 0.6675, 0.6662, 0.0525], ["Ga", 0.8331, 0.0015, 0.0537], ["Ga", 0.6669, 0.1664, 0.0533], ["Ga", 0.8323, 0.4981, 0.0525], ["Ga", 0.999, 0.8339, 0.0524], ["Ga", 0.9994, 0.3331, 0.0534], ["N", 0.0, 0.5, 0.0666], ["N", 0.1667, 0.8333, 0.0666], ["N", 0.0, 0.0, 0.0666], ["N", 0.1667, 0.3333, 0.0666], ["N", 0.3333, 0.6667, 0.0666], ["N", 0.3333, 0.1667, 0.0666], ["N", 0.5, 0.5, 0.0666], ["N", 0.6667, 0.8333, 0.0666], ["N", 0.5, 0.0, 0.0666], ["N", 0.6667, 0.3333, 0.0666], ["N", 0.8333, 0.6667, 0.0666], ["N", 0.8333, 0.1667, 0.0666], ["Ga", 0.0, 0.5, 0.1068], ["Ga", 0.1667, 0.8333, 0.1068], ["Ga", 0.0, 0.0, 0.1068], ["Ga", 0.1667, 0.3333, 0.1068], ["Ga", 0.3333, 0.6667, 0.1068], ["Ga", 0.3333, 0.1667, 0.1068], ["Ga", 0.5, 0.5, 0.1068], ["Ga", 0.6667, 0.8333, 0.1068], ["Ga", 0.5, 0.0, 0.1068], ["Ga", 0.6667, 0.3333, 0.1068], ["Ga", 0.8333, 0.6667, 0.1068], ["Ga", 0.8333, 0.1667, 0.1068], ["N", 0.1667, 0.6667, 0.12], ["N", 0.3333, 1.0, 0.12], ["N", 0.1667, 0.1667, 0.12], ["N", 0.3333, 0.5, 0.12], ["N", 0.5, 0.8333, 0.12], ["N", 0.5, 0.3333, 0.12], ["N", 0.6667, 0.6667, 0.12], ["N", 0.8333, 1.0, 0.12], ["N", 0.6667, 0.1667, 0.12], ["N", 0.8333, 0.5, 0.12], ["N", 0.0, 0.8333, 0.12], ["N", 1.0, 0.3333, 0.12], ["Ga", 0.1667, 0.6667, 0.1602], ["Ga", 0.3333, 1.0, 0.1602], ["Ga", 0.1667, 0.1667, 0.1602], ["Ga", 0.3333, 0.5, 0.1602], ["Ga", 0.5, 0.8333, 0.1602], ["Ga", 0.5, 0.3333, 0.1602], ["Ga", 0.6667, 0.6667, 0.1602], ["Ga", 0.8333, 1.0, 0.1602], ["Ga", 0.6667, 0.1667, 0.1602], ["Ga", 0.8333, 0.5, 0.1602], ["Ga", 0.0, 0.8333, 0.1602], ["Ga", 1.0, 0.3333, 0.1602], ["N", 0.0, 0.5, 0.1734], ["N", 0.1667, 0.8333, 0.1734], ["N", 0.0, 0.0, 0.1734], ["N", 0.1667, 0.3333, 0.1734], ["N", 0.3333, 0.6667, 0.1734], ["N", 0.3333, 0.1667, 0.1734], ["N", 0.5, 0.5, 0.1734], ["N", 0.6667, 0.8333, 0.1734], ["N", 0.5, 0.0, 0.1734], ["N", 0.6667, 0.3333, 0.1734], ["N", 0.8333, 0.6667, 0.1734], ["N", 0.8333, 0.1667, 0.1734], ["Ga", 0.0, 0.5, 0.2136], ["Ga", 0.1667, 0.8333, 0.2136], ["Ga", 0.0, 0.0, 0.2136], ["Ga", 0.1667, 0.3333, 0.2136], ["Ga", 0.3333, 0.6667, 0.2136], ["Ga", 0.3333, 0.1667, 0.2136], ["Ga", 0.5, 0.5, 0.2136], ["Ga", 0.6667, 0.8333, 0.2136], ["Ga", 0.5, 0.0, 0.2136], ["Ga", 0.6667, 0.3333, 0.2136], ["Ga", 0.8333, 0.6667, 0.2136], ["Ga", 0.8333, 0.1667, 0.2136], ["N", 0.1667, 0.6667, 0.2268], ["N", 0.3333, 1.0, 0.2268], ["N", 0.1667, 0.1667, 0.2268], ["N", 0.3333, 0.5, 0.2268], ["N", 0.5, 0.8333, 0.2268], ["N", 0.5, 0.3333, 0.2268], ["N", 0.6667, 0.6667, 0.2268], ["N", 0.8333, 1.0, 0.2268], ["N", 0.6667, 0.1667, 0.2268], ["N", 0.8333, 0.5, 0.2268], ["N", 0.0, 0.8333, 0.2268], ["N", 1.0, 0.3333, 0.2268], ["H", 0.3333, 1.0, 0.2478], ["H", 0.1667, 0.1667, 0.2478], ["H", 0.3333, 0.5, 0.2478], ["H", 0.5, 0.8333, 0.2478], ["H", 0.6667, 0.6667, 0.2478], ["H", 0.6667, 0.1667, 0.2478], ["H", 0.8333, 0.5, 0.2478], ["H", 0.0, 0.8333, 0.2478], ["H", 1.0, 0.3333, 0.2478], ["Y", 0.4745, 0.8998, 0.8809], ["Ca", 0.3896, 0.6819, 0.9382], ["O", 0.1606, 0.8134, 0.7197], ["O", 0.0437, 0.5814, 0.6685], ["O", 0.6323, 0.7475, 0.6138], ["O", 0.8243, 0.1143, 0.7193], ["Y", 0.8308, 0.0315, 0.7595], ["O", 0.7248, 0.8671, 0.9633], ["O", 0.7267, 0.5661, 0.8004], ["O", 0.3006, 0.7194, 0.7687], ["O", 0.3783, 0.4855, 0.7628], ["O", 0.3134, 0.1894, 0.9633], ["Ca", 0.7914, 0.3953, 0.9444], ["Ca", 0.0532, 0.6923, 0.9388], ["Y", 0.1505, 0.5593, 0.8835], ["O", 0.5784, 0.0952, 0.9099], ["O", 0.6183, 0.5117, 0.9067], ["Y", 0.6121, 0.3405, 0.6969], ["Ca", 0.5095, 0.1382, 0.6388], ["Ca", 0.6062, 0.9945, 0.6995], ["O", 0.2562, 0.4719, 0.9153], ["Ca", 0.0439, 0.8938, 0.7452], ["O", 0.0398, 0.3333, 0.858], ["Y", 0.5142, 0.5953, 0.8771], ["O", 0.6077, 0.9869, 0.7646], ["O", 0.3974, 0.3684, 0.8709], ["Ca", 0.9369, 0.3268, 0.6981], ["Ca", 0.3305, 0.7222, 0.8161], ["Ca", 0.4602, 0.414, 0.6366], ["O", 0.7291, 0.9125, 0.6668], ["Y", 0.5038, 0.7277, 0.7596], ["O", 0.783, 0.2289, 0.7993], ["Ca", 0.5862, 0.4797, 0.7621], ["Y", 0.6981, 0.0139, 0.9376], ["O", 0.3619, 0.6744, 0.8617], ["O", 0.7262, 0.2535, 0.6657], ["O", 0.2869, 0.1047, 0.9113], ["Y", 0.1647, 0.4575, 0.6435], ["O", 0.5006, 0.7702, 0.7156], ["Ca", 0.817, 0.1091, 0.6398], ["O", 0.051, 0.6785, 0.8687], ["O", 0.5791, 0.0087, 0.6147], ["O", 0.2092, 0.992, 0.7773], ["O", 0.6859, 0.0176, 0.8591], ["Ca", 0.4987, 0.7942, 0.6414], ["O", 0.1634, 0.4682, 0.7127], ["O", 0.8853, 0.107, 0.9076], ["O", 0.4977, 0.1156, 0.7204], ["O", 0.5887, 0.2661, 0.9639], ["O", 0.376, 0.9039, 0.6696], ["Ca", 0.2653, 0.0366, 0.8213], ["Ca", 0.3999, 0.3729, 0.931], ["O", 0.0517, 0.1704, 0.9717], ["Ca", 0.0317, 0.3223, 0.9376], ["O", 0.8363, 0.995, 0.8065], ["O", 0.4132, 0.9499, 0.8085], ["Ca", 0.4906, 0.226, 0.8811], ["Ca", 0.9897, 0.2235, 0.8118], ["Y", 0.1564, 0.8949, 0.885], ["O", 0.8763, 0.6574, 0.6147], ["Y", 0.7375, 0.7604, 0.8098], ["Y", 0.8346, 0.4686, 0.6395], ["Ca", 0.1747, 0.7878, 0.6423], ["O", 0.171, 0.9241, 0.6108], ["Ca", 0.8268, 0.8017, 0.6385], ["O", 0.3752, 0.5317, 0.6629], ["Ca", 0.6831, 0.3576, 0.8136], ["O", 0.1025, 0.9556, 0.666], ["Ca", 0.3159, 0.3878, 0.7026], ["Ca", 0.9621, 0.0302, 0.6931], ["O", 0.8181, 0.2053, 0.9616], ["Ca", 0.7118, 0.689, 0.9379], ["Y", 0.822, 0.238, 0.8775], ["O", 0.1661, 0.105, 0.7221], ["O", 0.2907, 0.6699, 0.6179], ["Y", 0.6397, 0.0098, 0.8128], ["O", 0.9849, 0.4351, 0.6147], ["O", 0.544, 0.7649, 0.8074], ["O", 0.7254, 0.7204, 0.8582], ["O", 0.5817, 0.795, 0.9079], ["O", 0.3668, 0.1996, 0.6144], ["O", 0.0291, 0.2352, 0.6636], ["Ca", 0.168, 0.4677, 0.7569], ["O", 0.1823, 0.8903, 0.9612], ["O", 0.5295, 0.2623, 0.7769], ["Y", 0.3765, 0.9546, 0.764], ["O", 0.4929, 0.9399, 0.963], ["O", 0.5432, 0.4721, 0.7161], ["O", 0.9318, 0.4245, 0.9067], ["O", 0.3562, 0.0001, 0.8629], ["O", 0.4872, 0.552, 0.9612], ["O", 0.2174, 0.3371, 0.6153], ["Y", 0.8526, 0.923, 0.8809], ["Ca", 0.1013, 0.0348, 0.9418], ["O", 0.8434, 0.6222, 0.9611], ["O", 0.7061, 0.3376, 0.8604], ["Y", 0.935, 0.6429, 0.7012], ["O", 0.8805, 0.8016, 0.7107], ["O", 0.0621, 0.0081, 0.8631], ["O", 0.8137, 0.4291, 0.722], ["O", 0.7366, 0.7982, 0.7627], ["O", 0.4076, 0.2411, 0.6714], ["O", 0.9504, 0.0124, 0.6143], ["Y", 0.1593, 0.1056, 0.6331], ["Ca", 0.2506, 0.2247, 0.7711], ["O", 0.039, 0.5075, 0.9621], ["Y", 0.2835, 0.0282, 0.6963], ["Ca", 0.6892, 0.2288, 0.7542], ["Ca", 0.2772, 0.6986, 0.7019], ["O", 0.6475, 0.3489, 0.6148], ["O", 0.9483, 0.8372, 0.9112], ["Y", 0.4111, 0.0693, 0.9442], ["Y", 0.1827, 0.2423, 0.8613], ["Ca", 0.6495, 0.695, 0.6983], ["O", 0.2051, 0.2137, 0.8193], ["Ca", 0.8134, 0.5669, 0.8758], ["O", 0.0432, 0.2316, 0.7682], ["O", 0.7483, 0.5557, 0.6716], ["O", 0.2666, 0.7714, 0.9103]]}, "structure_after_r2scan": {"lattice_angstrom": [[9.567, 5.524, 0.0], [-9.567, 5.524, 0.0], [0.0, 0.0, 48.633]], "sites_fractional": [["Ga", 0.0015, 0.4925, 0.5786], ["Ga", 0.1674, 0.8457, 0.5773], ["Ga", 0.9905, 0.9938, 0.5776], ["Ga", 0.1763, 0.3294, 0.5784], ["Ga", 0.3264, 0.6691, 0.5806], ["Ga", 0.3398, 0.1634, 0.5779], ["Ga", 0.5035, 0.5046, 0.5693], ["Ga", 0.6592, 0.8175, 0.5789], ["Ga", 0.5148, 0.9976, 0.5791], ["Ga", 0.6667, 0.3376, 0.578], ["Ga", 0.843, 0.662, 0.5778], ["Ga", 0.8346, 0.1659, 0.5696], ["N", 0.1617, 0.6687, 0.5654], ["N", 0.3476, 0.0018, 0.5642], ["N", 0.1668, 0.159, 0.5648], ["N", 0.3337, 0.5044, 0.5644], ["N", 0.4977, 0.8254, 0.5647], ["N", 0.5003, 0.3344, 0.5629], ["N", 0.6764, 0.664, 0.5624], ["N", 0.823, 0.9917, 0.5636], ["N", 0.6694, 0.1714, 0.5636], ["N", 0.8372, 0.4942, 0.5637], ["N", 0.9967, 0.834, 0.5629], ["N", 0.0088, 0.3293, 0.5635], ["Ga", 0.1659, 0.6675, 0.5249], ["Ga", 0.3355, 1.0, 0.5243], ["Ga", 0.1666, 0.1652, 0.5245], ["Ga", 0.3314, 0.5014, 0.5235], ["Ga", 0.4991, 0.832, 0.5246], ["Ga", 0.4999, 0.3317, 0.5229], ["Ga", 0.6705, 0.6685, 0.5227], ["Ga", 0.832, 0.9968, 0.5232], ["Ga", 0.6645, 0.167, 0.5232], ["Ga", 0.8341, 0.4996, 0.5241], ["Ga", 0.9996, 0.8332, 0.5236], ["Ga", 0.0029, 0.3351, 0.5231], ["N", 0.0, 0.5, 0.5104], ["N", 0.1667, 0.8333, 0.5104], ["N", 0.0, 0.0, 0.5104], ["N", 0.1667, 0.3333, 0.5104], ["N", 0.3333, 0.6667, 0.5104], ["N", 0.3333, 0.1667, 0.5104], ["N", 0.5, 0.5, 0.5104], ["N", 0.6667, 0.8333, 0.5104], ["N", 0.5, 0.0, 0.5104], ["N", 0.6667, 0.3333, 0.5104], ["N", 0.8333, 0.6667, 0.5104], ["N", 0.8333, 0.1667, 0.5104], ["Ga", 0.0, 0.5, 0.4701], ["Ga", 0.1667, 0.8333, 0.4701], ["Ga", 0.0, 0.0, 0.4701], ["Ga", 0.1667, 0.3333, 0.4701], ["Ga", 0.3333, 0.6667, 0.4701], ["Ga", 0.3333, 0.1667, 0.4701], ["Ga", 0.5, 0.5, 0.4701], ["Ga", 0.6667, 0.8333, 0.4701], ["Ga", 0.5, 0.0, 0.4701], ["Ga", 0.6667, 0.3333, 0.4701], ["Ga", 0.8333, 0.6667, 0.4701], ["Ga", 0.8333, 0.1667, 0.4701], ["N", 0.1667, 0.6667, 0.457], ["N", 0.3333, 1.0, 0.457], ["N", 0.1667, 0.1667, 0.457], ["N", 0.3333, 0.5, 0.457], ["N", 0.5, 0.8333, 0.457], ["N", 0.5, 0.3333, 0.457], ["N", 0.6667, 0.6667, 0.457], ["N", 0.8333, 1.0, 0.457], ["N", 0.6667, 0.1667, 0.457], ["N", 0.8333, 0.5, 0.457], ["N", 0.0, 0.8333, 0.457], ["N", 1.0, 0.3333, 0.457], ["Ga", 0.1667, 0.6667, 0.4167], ["Ga", 0.3333, 1.0, 0.4167], ["Ga", 0.1667, 0.1667, 0.4167], ["Ga", 0.3333, 0.5, 0.4167], ["Ga", 0.5, 0.8333, 0.4167], ["Ga", 0.5, 0.3333, 0.4167], ["Ga", 0.6667, 0.6667, 0.4167], ["Ga", 0.8333, 1.0, 0.4167], ["Ga", 0.6667, 0.1667, 0.4167], ["Ga", 0.8333, 0.5, 0.4167], ["Ga", 0.0, 0.8333, 0.4167], ["Ga", 1.0, 0.3333, 0.4167], ["N", 0.0, 0.5, 0.4036], ["N", 0.1667, 0.8333, 0.4036], ["N", 0.0, 0.0, 0.4036], ["N", 0.1667, 0.3333, 0.4036], ["N", 0.3333, 0.6667, 0.4036], ["N", 0.3333, 0.1667, 0.4036], ["N", 0.5, 0.5, 0.4036], ["N", 0.6667, 0.8333, 0.4036], ["N", 0.5, 0.0, 0.4036], ["N", 0.6667, 0.3333, 0.4036], ["N", 0.8333, 0.6667, 0.4036], ["N", 0.8333, 0.1667, 0.4036], ["Ga", 0.0, 0.5, 0.3633], ["Ga", 0.1667, 0.8333, 0.3633], ["Ga", 0.0, 0.0, 0.3633], ["Ga", 0.1667, 0.3333, 0.3633], ["Ga", 0.3333, 0.6667, 0.3633], ["Ga", 0.3333, 0.1667, 0.3633], ["Ga", 0.5, 0.5, 0.3633], ["Ga", 0.6667, 0.8333, 0.3633], ["Ga", 0.5, 0.0, 0.3633], ["Ga", 0.6667, 0.3333, 0.3633], ["Ga", 0.8333, 0.6667, 0.3633], ["Ga", 0.8333, 0.1667, 0.3633], ["N", 0.1667, 0.6667, 0.3502], ["N", 0.3333, 1.0, 0.3502], ["N", 0.1667, 0.1667, 0.3502], ["N", 0.3333, 0.5, 0.3502], ["N", 0.5, 0.8333, 0.3502], ["N", 0.5, 0.3333, 0.3502], ["N", 0.6667, 0.6667, 0.3502], ["N", 0.8333, 1.0, 0.3502], ["N", 0.6667, 0.1667, 0.3502], ["N", 0.8333, 0.5, 0.3502], ["N", 0.0, 0.8333, 0.3502], ["N", 1.0, 0.3333, 0.3502], ["H", 0.3333, 1.0, 0.3292], ["H", 0.1667, 0.1667, 0.3292], ["H", 0.3333, 0.5, 0.3292], ["H", 0.5, 0.8333, 0.3292], ["H", 0.6667, 0.6667, 0.3292], ["H", 0.6667, 0.1667, 0.3292], ["H", 0.8333, 0.5, 0.3292], ["H", 0.0, 0.8333, 0.3292], ["H", 1.0, 0.3333, 0.3292], ["Ga", 0.0044, 0.5038, 0.9985], ["Ga", 0.1701, 0.8518, 0.9981], ["Ga", 0.0013, 0.0209, 0.0021], ["Ga", 0.1515, 0.3127, 0.0006], ["Ga", 0.3291, 0.665, 0.0079], ["Ga", 0.3354, 0.1786, 0.9998], ["Ga", 0.4988, 0.5106, 0.9974], ["Ga", 0.6762, 0.8386, 0.9993], ["Ga", 0.5013, 0.9928, 0.9998], ["Ga", 0.6491, 0.3211, 0.9992], ["Ga", 0.8346, 0.6614, 0.9978], ["Ga", 0.8329, 0.1771, 0.9984], ["N", 0.1667, 0.6786, 0.0125], ["N", 0.3405, 0.0089, 0.0123], ["N", 0.1718, 0.1665, 0.0168], ["N", 0.322, 0.492, 0.0121], ["N", 0.5027, 0.8278, 0.0139], ["N", 0.4985, 0.3453, 0.0132], ["N", 0.6709, 0.6693, 0.0121], ["N", 0.8324, 0.0107, 0.0138], ["N", 0.6615, 0.1624, 0.0135], ["N", 0.8298, 0.492, 0.0117], ["N", 0.9968, 0.8411, 0.0111], ["N", 0.0004, 0.3378, 0.0134], ["Ga", 0.1639, 0.6681, 0.0537], ["Ga", 0.3346, 0.0018, 0.0526], ["Ga", 0.1679, 0.1665, 0.0552], ["Ga", 0.3322, 0.4959, 0.0535], ["Ga", 0.5029, 0.8351, 0.0542], ["Ga", 0.5001, 0.3351, 0.0529], ["Ga", 0.6676, 0.6666, 0.0523], ["Ga", 0.8331, 0.002, 0.0535], ["Ga", 0.6666, 0.1666, 0.0531], ["Ga", 0.832, 0.4981, 0.0522], ["Ga", 0.9988, 0.8341, 0.0523], ["Ga", 0.9994, 0.3335, 0.0531], ["N", 0.0, 0.5, 0.0666], ["N", 0.1667, 0.8333, 0.0666], ["N", 0.0, 0.0, 0.0666], ["N", 0.1667, 0.3333, 0.0666], ["N", 0.3333, 0.6667, 0.0666], ["N", 0.3333, 0.1667, 0.0666], ["N", 0.5, 0.5, 0.0666], ["N", 0.6667, 0.8333, 0.0666], ["N", 0.5, 0.0, 0.0666], ["N", 0.6667, 0.3333, 0.0666], ["N", 0.8333, 0.6667, 0.0666], ["N", 0.8333, 0.1667, 0.0666], ["Ga", 0.0, 0.5, 0.1068], ["Ga", 0.1667, 0.8333, 0.1068], ["Ga", 0.0, 0.0, 0.1068], ["Ga", 0.1667, 0.3333, 0.1068], ["Ga", 0.3333, 0.6667, 0.1068], ["Ga", 0.3333, 0.1667, 0.1068], ["Ga", 0.5, 0.5, 0.1068], ["Ga", 0.6667, 0.8333, 0.1068], ["Ga", 0.5, 0.0, 0.1068], ["Ga", 0.6667, 0.3333, 0.1068], ["Ga", 0.8333, 0.6667, 0.1068], ["Ga", 0.8333, 0.1667, 0.1068], ["N", 0.1667, 0.6667, 0.12], ["N", 0.3333, 1.0, 0.12], ["N", 0.1667, 0.1667, 0.12], ["N", 0.3333, 0.5, 0.12], ["N", 0.5, 0.8333, 0.12], ["N", 0.5, 0.3333, 0.12], ["N", 0.6667, 0.6667, 0.12], ["N", 0.8333, 1.0, 0.12], ["N", 0.6667, 0.1667, 0.12], ["N", 0.8333, 0.5, 0.12], ["N", 0.0, 0.8333, 0.12], ["N", 1.0, 0.3333, 0.12], ["Ga", 0.1667, 0.6667, 0.1602], ["Ga", 0.3333, 1.0, 0.1602], ["Ga", 0.1667, 0.1667, 0.1602], ["Ga", 0.3333, 0.5, 0.1602], ["Ga", 0.5, 0.8333, 0.1602], ["Ga", 0.5, 0.3333, 0.1602], ["Ga", 0.6667, 0.6667, 0.1602], ["Ga", 0.8333, 1.0, 0.1602], ["Ga", 0.6667, 0.1667, 0.1602], ["Ga", 0.8333, 0.5, 0.1602], ["Ga", 0.0, 0.8333, 0.1602], ["Ga", 1.0, 0.3333, 0.1602], ["N", 0.0, 0.5, 0.1734], ["N", 0.1667, 0.8333, 0.1734], ["N", 0.0, 0.0, 0.1734], ["N", 0.1667, 0.3333, 0.1734], ["N", 0.3333, 0.6667, 0.1734], ["N", 0.3333, 0.1667, 0.1734], ["N", 0.5, 0.5, 0.1734], ["N", 0.6667, 0.8333, 0.1734], ["N", 0.5, 0.0, 0.1734], ["N", 0.6667, 0.3333, 0.1734], ["N", 0.8333, 0.6667, 0.1734], ["N", 0.8333, 0.1667, 0.1734], ["Ga", 0.0, 0.5, 0.2136], ["Ga", 0.1667, 0.8333, 0.2136], ["Ga", 0.0, 0.0, 0.2136], ["Ga", 0.1667, 0.3333, 0.2136], ["Ga", 0.3333, 0.6667, 0.2136], ["Ga", 0.3333, 0.1667, 0.2136], ["Ga", 0.5, 0.5, 0.2136], ["Ga", 0.6667, 0.8333, 0.2136], ["Ga", 0.5, 0.0, 0.2136], ["Ga", 0.6667, 0.3333, 0.2136], ["Ga", 0.8333, 0.6667, 0.2136], ["Ga", 0.8333, 0.1667, 0.2136], ["N", 0.1667, 0.6667, 0.2268], ["N", 0.3333, 1.0, 0.2268], ["N", 0.1667, 0.1667, 0.2268], ["N", 0.3333, 0.5, 0.2268], ["N", 0.5, 0.8333, 0.2268], ["N", 0.5, 0.3333, 0.2268], ["N", 0.6667, 0.6667, 0.2268], ["N", 0.8333, 1.0, 0.2268], ["N", 0.6667, 0.1667, 0.2268], ["N", 0.8333, 0.5, 0.2268], ["N", 0.0, 0.8333, 0.2268], ["N", 1.0, 0.3333, 0.2268], ["H", 0.3333, 1.0, 0.2478], ["H", 0.1667, 0.1667, 0.2478], ["H", 0.3333, 0.5, 0.2478], ["H", 0.5, 0.8333, 0.2478], ["H", 0.6667, 0.6667, 0.2478], ["H", 0.6667, 0.1667, 0.2478], ["H", 0.8333, 0.5, 0.2478], ["H", 0.0, 0.8333, 0.2478], ["H", 1.0, 0.3333, 0.2478], ["Y", 0.4701, 0.911, 0.8802], ["Ca", 0.3927, 0.6967, 0.9377], ["O", 0.1906, 0.8259, 0.7226], ["O", 0.0568, 0.5884, 0.6687], ["O", 0.6304, 0.7409, 0.6133], ["O", 0.8296, 0.0994, 0.7171], ["Y", 0.8218, 0.0168, 0.7578], ["O", 0.7196, 0.8737, 0.9629], ["O", 0.7406, 0.5715, 0.7992], ["O", 0.2893, 0.6969, 0.7697], ["O", 0.3702, 0.4703, 0.7588], ["O", 0.3135, 0.1938, 0.9629], ["Ca", 0.7931, 0.404, 0.9442], ["Ca", 0.0525, 0.7041, 0.9367], ["Y", 0.1526, 0.5712, 0.8839], ["O", 0.5726, 0.1001, 0.9096], ["O", 0.6154, 0.5192, 0.9068], ["Y", 0.6268, 0.3447, 0.6972], ["Ca", 0.5196, 0.1416, 0.6393], ["Ca", 0.6068, 0.9886, 0.7003], ["O", 0.2587, 0.486, 0.9151], ["Ca", 0.0616, 0.9013, 0.7457], ["O", 0.0413, 0.3434, 0.8566], ["Y", 0.5119, 0.6036, 0.8768], ["O", 0.604, 0.9801, 0.7629], ["O", 0.3985, 0.3784, 0.8699], ["Ca", 0.9385, 0.3171, 0.6985], ["Ca", 0.3281, 0.7149, 0.8165], ["Ca", 0.4606, 0.41, 0.6376], ["O", 0.7289, 0.9035, 0.667], ["Y", 0.4946, 0.7108, 0.7597], ["O", 0.7827, 0.2227, 0.7993], ["Ca", 0.5853, 0.4745, 0.7641], ["Y", 0.6948, 0.023, 0.9372], ["O", 0.3619, 0.6834, 0.8619], ["O", 0.7383, 0.2577, 0.6656], ["O", 0.2821, 0.1076, 0.9103], ["Y", 0.1674, 0.4546, 0.644], ["O", 0.4978, 0.7628, 0.716], ["Ca", 0.8195, 0.1045, 0.6411], ["O", 0.0508, 0.6912, 0.8707], ["O", 0.5837, 0.0084, 0.6146], ["O", 0.2303, 0.0012, 0.7759], ["O", 0.6883, 0.023, 0.8583], ["Ca", 0.5025, 0.7889, 0.6422], ["O", 0.1638, 0.4643, 0.7122], ["O", 0.8783, 0.1174, 0.9077], ["O", 0.5118, 0.1252, 0.7206], ["O", 0.5897, 0.2705, 0.9632], ["O", 0.389, 0.9091, 0.67], ["Ca", 0.3473, 0.0986, 0.8147], ["Ca", 0.3973, 0.3822, 0.9311], ["O", 0.0544, 0.1776, 0.9708], ["Ca", 0.0304, 0.3295, 0.9372], ["O", 0.8318, 0.9844, 0.8041], ["O", 0.4172, 0.9386, 0.8068], ["Ca", 0.4943, 0.241, 0.8814], ["Ca", 0.9847, 0.2106, 0.8105], ["Y", 0.1532, 0.9167, 0.8811], ["O", 0.8741, 0.6545, 0.6145], ["Y", 0.7372, 0.7557, 0.8099], ["Y", 0.8422, 0.4714, 0.6397], ["Ca", 0.1868, 0.7959, 0.6431], ["O", 0.168, 0.92, 0.6108], ["Ca", 0.8224, 0.7944, 0.6388], ["O", 0.3757, 0.5297, 0.6631], ["Ca", 0.7139, 0.3741, 0.8148], ["O", 0.1206, 0.9621, 0.6666], ["Ca", 0.3335, 0.4016, 0.7055], ["Ca", 0.9803, 0.0345, 0.6935], ["O", 0.8186, 0.2125, 0.9616], ["Ca", 0.7117, 0.6979, 0.9377], ["Y", 0.8271, 0.2486, 0.8767], ["O", 0.1803, 0.1125, 0.7221], ["O", 0.2949, 0.6697, 0.618], ["Y", 0.6389, 0.002, 0.8122], ["O", 0.9892, 0.435, 0.6147], ["O", 0.54, 0.7525, 0.8067], ["O", 0.7225, 0.7239, 0.8576], ["O", 0.5877, 0.8076, 0.907], ["O", 0.3688, 0.1954, 0.6147], ["O", 0.0335, 0.2294, 0.6628], ["Ca", 0.1575, 0.4573, 0.7563], ["O", 0.1794, 0.8949, 0.961], ["O", 0.5319, 0.2641, 0.784], ["Y", 0.3639, 0.9239, 0.7617], ["O", 0.4885, 0.9437, 0.9627], ["O", 0.5624, 0.4772, 0.7176], ["O", 0.9343, 0.4318, 0.9064], ["O", 0.3623, 0.0216, 0.8608], ["O", 0.4863, 0.5586, 0.9615], ["O", 0.2211, 0.3367, 0.6151], ["Y", 0.8388, 0.9307, 0.8812], ["Ca", 0.0986, 0.0398, 0.9406], ["O", 0.8427, 0.6301, 0.9607], ["O", 0.7112, 0.3502, 0.8609], ["Y", 0.9454, 0.64, 0.702], ["O", 0.9024, 0.807, 0.7118], ["O", 0.048, 0.0265, 0.8643], ["O", 0.8265, 0.4276, 0.7225], ["O", 0.7211, 0.7799, 0.7604], ["O", 0.4258, 0.2463, 0.6718], ["O", 0.9502, 0.0077, 0.6145], ["Y", 0.1599, 0.103, 0.633], ["Ca", 0.2417, 0.2207, 0.7688], ["O", 0.0376, 0.5167, 0.9615], ["Y", 0.301, 0.038, 0.6968], ["Ca", 0.6774, 0.221, 0.7567], ["Ca", 0.2803, 0.6929, 0.7007], ["O", 0.6529, 0.3508, 0.6151], ["O", 0.9448, 0.8435, 0.9107], ["Y", 0.4062, 0.072, 0.9434], ["Y", 0.1855, 0.2537, 0.8586], ["Ca", 0.6708, 0.7061, 0.7033], ["O", 0.2094, 0.2246, 0.8168], ["Ca", 0.8136, 0.5796, 0.877], ["O", 0.0327, 0.2188, 0.7666], ["O", 0.7662, 0.5607, 0.6728], ["O", 0.2756, 0.785, 0.9098]]}, "definitions": "The barrier for holes is the channel's valence edge less the insulator's, and that for electrons is the insulator's conduction edge less the channel's. By our own rule, the glass's valence edge passes over one filled level for every 20 anions, which in oxides usually puts it 0.2 to 0.7 eV under the highest, and with nitrogen can put it further. Its conduction edge passes over up to as many empty levels that are spread over fewer than ten atoms.", "notes_on_the_results": {"caveats": ["Half or more of this design's stacks partly crystallised, so its mean barriers aren't those of a wholly amorphous insulator."]}, "run_times": ["r²SCAN and HSE06 on the channel's crystal (4 atoms): 11 s on 16 vCPUs (Intel Xeon).", "melt, quench and vibrations of the glass with PET-MAD, 6 runs (110 atoms): 2,236 to 2,325 s each on 4 vCPUs (AMD EPYC).", "r²SCAN relaxation of the glass in the DFT code, 6 runs (110 atoms): 191 to 569 s each on 16 vCPUs (Intel Xeon).", "levels of the glass in the DFT code, once with HSE06 and twice with dielectric-dependent PBE0, 6 runs (110 atoms): 421 to 804 s each on 16 vCPUs (Intel Xeon).", "melt and quench of the insulator on the channel with PET-MAD, 10 runs (287 atoms): 636 to 1,698 s each on 16 vCPUs (AMD EPYC, Intel Xeon).", "r²SCAN relaxation of the stack in the DFT code, 10 runs (377 atoms): 643 to 1,570 s each on 16 vCPUs (Intel Xeon)."]}